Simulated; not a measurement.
{"formula": "RbNi(CN)2Br", "space_group": "I4/mmm", "property": "infrared spectrum", "method": {"name": "r²SCAN, from the harmonic vibrations at Γ and the Born charges, with those charges from Berry phases, and with the electronic permittivity in HSE06", "program": "dft", "known_error": "In our tests of r²SCAN on 200 measured infrared and Raman lines of 41 crystals, half of the frequencies were within 1.6% and nine in ten within 7%, soft ones worst, but no intensity was compared with a measurement; none of those tests was on a magnet."}, "notes": ["In our tests HSE06's electronic permittivity was 5% below the measured one in MnO, and 7 to 25% below PBEsol+U's in four oxides.", "Only a few kinds of bond are examined in naming a mode's motion, so it may also stretch others.", "The magnetic order has less symmetry than the atoms, and the modes are averaged over its domains, so any splitting that it causes is left out.", "The lines are at their harmonic, transverse frequencies, and a negative one is imaginary. Stability away from Γ wasn't calculated. Intensities are areas, averaged over directions and for a mole of the formula as it's written. A relative one has the largest as 100, and is null where symmetry forbids the line. Brackets give the direction of the field that is absorbed. Only the main shares of the kinetic energy are given.", "The remaining notes are on the crystal's structure and ground state.", "r²SCAN can choose the wrong magnetic order, or give one to a crystal that really has none."], "caution": "Some of these results are doubtful; see the notes after them.", "structure": {"cell": {"a": 7.068, "c": 11.517}, "sites": [["Rb", "4d", 0, 0.5, 0.25], ["Ni", "2a", 0, 0, 0], ["Ni", "2b", 0, 0, 0.5], ["C", "8h", 0.183, 0.183, 0], ["N", "8h", 0.2992, 0.2992, 0], ["Br", "4e", 0, 0, 0.2714]], "relaxed_in": "r²SCAN", "starting_structure": "a calculated one from the Materials Project"}, "values": {"infrared_active_lines": 12, "strongest_line_cm-1": 2196, "its_intensity_km_per_mol": 416, "total_intensity_km_per_mol": 772, "highest_polar_longitudinal_frequency_cm-1": 2202, "lines": [{"frequency_cm-1": -18, "symmetry": "A2u (∥ c)", "relative_intensity": 6, "raman_active": false, "kinetic_energy": "Rb 68%, Br 16%"}, {"frequency_cm-1": -7, "symmetry": "B1g", "relative_intensity": null, "raman_active": true, "kinetic_energy": "Rb 100%"}, {"frequency_cm-1": 22, "symmetry": "A2g", "relative_intensity": null, "raman_active": false, "kinetic_energy": "N 72%, C 28%", "motion": "shifts CN groups"}, {"frequency_cm-1": 23, "symmetry": "Eg", "relative_intensity": null, "raman_active": true, "kinetic_energy": "Br 51%, Rb 41%"}, {"frequency_cm-1": 47, "symmetry": "Eu (⊥ c)", "relative_intensity": 6, "raman_active": false, "kinetic_energy": "Rb 51%, Ni 24%"}, {"frequency_cm-1": 74, "symmetry": "Eg", "relative_intensity": null, "raman_active": true, "kinetic_energy": "Rb 59%, Br 35%"}, {"frequency_cm-1": 76, "symmetry": "A2u (∥ c)", "relative_intensity": 5, "raman_active": false, "kinetic_energy": "Ni 71%, Br 18%"}, {"frequency_cm-1": 89, "symmetry": "Eu (⊥ c)", "relative_intensity": 8, "raman_active": false, "kinetic_energy": "Br 70%, Rb 18%"}, {"frequency_cm-1": 118, "symmetry": "A1g", "relative_intensity": null, "raman_active": true, "kinetic_energy": "Br 100%"}, {"frequency_cm-1": 151, "symmetry": "A2u (∥ c)", "relative_intensity": 13, "raman_active": false, "kinetic_energy": "Ni 60%, Br 32%"}, {"frequency_cm-1": 162, "symmetry": "Eg", "relative_intensity": null, "raman_active": true, "kinetic_energy": "N 54%, C 32%", "motion": "shifts CN groups"}, {"frequency_cm-1": 185, "symmetry": "B1u", "relative_intensity": null, "raman_active": false, "kinetic_energy": "N 77%, C 23%", "motion": "shifts CN groups"}, {"frequency_cm-1": 250, "symmetry": "Eu (⊥ c)", "relative_intensity": 10, "raman_active": false, "kinetic_energy": "Ni 91%"}, {"frequency_cm-1": 256, "symmetry": "A2u (∥ c)", "relative_intensity": 17, "raman_active": false, "kinetic_energy": "N 57%, Ni 27%", "motion": "shifts CN groups"}, {"frequency_cm-1": 262, "symmetry": "Eu (⊥ c)", "relative_intensity": 2, "raman_active": false, "kinetic_energy": "N 75%, Ni 16%", "motion": "shifts CN groups"}, {"frequency_cm-1": 281, "symmetry": "B1g", "relative_intensity": null, "raman_active": true, "kinetic_energy": "N 83%, C 17%", "motion": "shifts CN groups"}, {"frequency_cm-1": 353, "symmetry": "A2g", "relative_intensity": null, "raman_active": false, "kinetic_energy": "C 72%, N 28%", "motion": "turns CN groups"}, {"frequency_cm-1": 362, "symmetry": "Eg", "relative_intensity": null, "raman_active": true, "kinetic_energy": "C 64%, N 36%", "motion": "turns CN groups"}, {"frequency_cm-1": 426, "symmetry": "B1u", "relative_intensity": null, "raman_active": false, "kinetic_energy": "C 77%, N 23%", "motion": "turns CN groups"}, {"frequency_cm-1": 466, "symmetry": "Eu (⊥ c)", "relative_intensity": 15, "raman_active": false, "kinetic_energy": "C 67%, N 28%", "motion": "turns CN groups"}, {"frequency_cm-1": 479, "symmetry": "A2u (∥ c)", "relative_intensity": 0, "raman_active": false, "kinetic_energy": "C 68%, N 18%", "motion": "turns CN groups"}, {"frequency_cm-1": 486, "symmetry": "B2g", "relative_intensity": null, "raman_active": true, "kinetic_energy": "N 56%, C 44%", "motion": "shifts CN groups"}, {"frequency_cm-1": 523, "symmetry": "B1g", "relative_intensity": null, "raman_active": true, "kinetic_energy": "C 83%, N 17%", "motion": "turns CN groups"}, {"frequency_cm-1": 524, "symmetry": "A1g", "relative_intensity": null, "raman_active": true, "kinetic_energy": "N 56%, C 44%", "motion": "shifts CN groups"}, {"frequency_cm-1": 582, "symmetry": "Eu (⊥ c)", "relative_intensity": 2, "raman_active": false, "kinetic_energy": "C 38%, Ni 38%, N 24%", "motion": "stretches Ni–C"}, {"frequency_cm-1": 2196, "symmetry": "Eu (⊥ c)", "relative_intensity": 100, "raman_active": false, "kinetic_energy": "C 55%, N 45%", "motion": "stretches C–N"}, {"frequency_cm-1": 2205, "symmetry": "B2g", "relative_intensity": null, "raman_active": true, "kinetic_energy": "C 56%, N 44%", "motion": "stretches C–N"}, {"frequency_cm-1": 2232, "symmetry": "A1g", "relative_intensity": null, "raman_active": true, "kinetic_energy": "C 56%, N 44%", "motion": "stretches C–N"}]}, "ground_state": {"method": "r²SCAN", "program": "dft", "energy_above_hull_meV_per_atom": 178, "magnetic_order": "antiferromagnetic"}, "notes_on_the_results": {"notes": ["By symmetry, the optical modes are 3A1g + 3B1g + 2B2g + 4Eg, seen in Raman spectra alone; 5A2u + 7Eu, seen in infrared spectra alone; and 2A2g + 2B1u, seen in neither.", "The Born charges, as means over directions and each element's atoms, are 1.23 for Rb, 0.87 for Ni, 0.34 for C, −0.77 for N and −1.24 for Br. A line's dipole needn't follow from the mean Born charges, since their principal values run from −1.06 to 2.63 for Ni, from −0.30 to 0.99 for C, from −1.39 to −0.43 for N and from −1.81 to −0.95 for Br.", "The lowest vibration at Γ, at 18i cm⁻¹, is too near zero to tell whether the crystal would distort.", "The remaining notes are on the crystal's structure and ground state.", "Without a U, the gap in r²SCAN of a compound with moments on an open d shell can be several times too narrow."]}, "run_times": {"this_property": ["r²SCAN finite-difference Γ-point phonons with their ground state (28 atoms, 30 k-points, spin-polarised): 15 min on 16 vCPUs (Intel Xeon).", "r²SCAN single point with Berry-phase polarisation, 25 runs (28 atoms, 4×4×4 k-mesh, spin-polarised): 26 to 89 s each on 16 vCPUs, summing to 23 min.", "HSE06 single point (28 atoms, 15 k-points, spin-polarised): 1.9 min on 16 vCPUs (Intel Xeon).", "HSE06 DFPT permittivity and Born charges with their ground state (28 atoms, 15 k-points, spin-polarised): 41 min on 32 vCPUs (Intel Xeon).", "Together these used 32 vCPU-hours."]}}